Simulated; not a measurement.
{"step": "NH3* → NH2* + H*", "face": "PtSi(011)", "about": "Part of a network of reactions for the thermal atomic layer deposition of PtSi on itself. The slab was cut from the crystal at rev-vdW-DF2's lattice (a = 5.657, b = 3.626, c = 5.967 Å), and is 8.2 Å thick, with its lowest 50% of atoms held and Si outermost. In rev-vdW-DF2 it had the lowest surface energy of 37 endings of 9 low-index faces that aren't polar, each in its smallest cell, at chemical potentials midway between those of the film's equilibria with its two neighbouring solids. In rev-vdW-DF2's tests of this slab with Cl, CO and an adatom, a finer k-mesh than the energies' moved an energy of adsorption by up to 0.02 eV (1.4%), and more held layers by 0.11 eV (9.7%), where the percentages are of those energies' mean size.", "method": "Plane-wave PAW DFT in our DFT code. rev-vdW-DF2 made the structures and vibrations, from starts that learned potentials proposed, and r²SCAN+rVV10, optB88-vdW and RPBE are single points on those structures. optB88-vdW is close kin to rev-vdW-DF2, so their agreement shows little, and RPBE has no dispersion, so it binds large fragments too weakly. A star marks what is adsorbed. Each fragment is alone in its cell on a clean face, where a film that grows is crowded and rough. Energies are electronic, with no zero-point energy unless they say so. The slab is Pt48Si48, with its lowest 48 atoms held, in a cell of 1.58 nm² by 22.5 Å, with a dipole correction. Its k-mesh is 2×2 shifted for structures and 2×2 shifted for energies, which are extrapolated from a Gaussian smearing of 0.2 eV. Each energy had a search for lower electronic states. rev-vdW-DF2's also tested for a magnet, and the other methods have spin only where it found one. Wavenumbers are with the slab held still, so by the reduced mass the stretch of a bond to one of its atoms is too low, by up to about half where that atom is much the lighter. Reactants and products are each at their lowest found, and apart, from runs that aren't among those timed here. Free molecules and solids were relaxed in rev-vdW-DF2 too, in cells and meshes of their own, and each method has one cutoff for them and the slab. Atoms count as bonded within 1.22 times the sum of their covalent radii plus 0.1 Å, and hollows of different stacking aren't told apart.", "search": "The learned potential PET-MAD began 18 scans and 40 guesses with the bonds half made, and refined the lowest, which it also tried at 24 other places. Another learned potential climbed from 32 copies of the lowest tops. DFT tried 3 of the lowest paths, and a lower one may exist. Moves between sites and conformers are taken to be faster than the step. One calculator jumped between all these structures, which is the likely cause of any warning on its trajectory's energy.", "known_errors": ["Against 15 barriers of small molecules on Ru, Rh, Ir and NiAl, derived from measurements (three are those of functionals that match molecular beams, one of them RPBE), the mean absolute error was 0.41 eV (46% of the mean size) in rev-vdW-DF2, 0.50 (55%) in r²SCAN+rVV10, 0.35 (39%) in optB88-vdW and 0.16 (18%) in RPBE. On average rev-vdW-DF2 put the 7 from the gas 0.56 eV (77%) too low, the 5 splittings on the surface 0.29 eV (31%) too low and the 3 recombinations 0.28 eV (22%) too high. In rev-vdW-DF2, 29 differences between them of over 0.2 eV (0.87 on average) were 58% off, and 86% had the right sign. So rev-vdW-DF2 missed our pass mark (0.2 eV and 25%, with differences under 50% off and 85% right in sign). RPBE met it. Trends between faces are barely tested. No measured case had a halogen, a precursor or a large ligand, or was on Mo or a silicide.", "A random 162 steps were searched again on PET-MAD alone, about three times as hard and from another seed. In rev-vdW-DF2 its top was over 0.1 eV lower (about 14% of a typical barrier) in 24, and that much higher in 11. Only 10 of the lower ones were converged saddles that lead to the products, and those were at most 0.5 eV lower.", "As a test of the program alone, VASP made r²SCAN+rVV10 single points on the same structures for 1099 steps of smaller fragments without spin. Its barriers differed from our DFT code's by a mean 0.004 eV (0.6% of their mean size), and by at most 0.03."], "outcome": "The top is a saddle that was converged on DFT's forces, with a negative curvature along its mode. DFT relaxations from its two sides gave the structures before and after it. Those could stop at 0.05 eV/Å, so either may be a shelf and no true minimum.", "top_above_the_reactants_eV": {"rev-vdW-DF2": 0.86, "r²SCAN+rVV10": 0.9, "optB88-vdW": 0.87, "RPBE": 0.88, "range": "0.04 eV, 5% of their mean size (0.04 eV without RPBE)"}, "top_above_the_free_molecule_eV": {"rev-vdW-DF2": -0.32, "r²SCAN+rVV10": -0.51, "optB88-vdW": -0.28, "RPBE": 0.1, "range": "0.61 eV, 202% of their mean size (0.23 eV without RPBE)", "signs": "differ, but only by RPBE's"}, "reaction_energy_eV": {"rev-vdW-DF2": -0.6, "r²SCAN+rVV10": -0.75, "optB88-vdW": -0.67, "RPBE": -0.65, "range": "0.15 eV, 22% of their mean size (0.15 eV without RPBE)", "signs": "agree"}, "rates": {"about": "By transition-state theory, at kT/h over the highest in free energy of the top and the two sides, with no tunnelling, diffusion or count of equivalent paths. Where two fragments meet, a constant is per site, and is to be multiplied by both coverages. The adsorbate's atoms vibrate harmonically on a rigid slab, with imaginary modes and those under 50 cm⁻¹ raised to that, which understates the entropy of what is loosely bound.", "°C": [200, 300, 400], "forward": {"rev-vdW-DF2_zero_point_change_to_the_top_eV": -0.19, "rev-vdW-DF2_prefactor_over_the_top_at_300_°C_per_s": "1.6e+12", "log10_rate_constant_per_s": {"rev-vdW-DF2": [5.1, 6.3, 7.2], "r²SCAN+rVV10": [4.6, 6.0, 6.9], "optB88-vdW": [5.0, 6.3, 7.2], "RPBE": [4.9, 6.2, 7.1], "range": [0.5, 0.3, 0.3], "range_without_RPBE": [0.5, 0.3, 0.3]}}, "backward": {"rev-vdW-DF2_zero_point_change_to_the_top_eV": -0.02, "rev-vdW-DF2_prefactor_over_the_top_at_300_°C_per_s": "1.5e+12", "log10_rate_constant_per_s": {"rev-vdW-DF2": [-3.1, -0.5, 1.4], "r²SCAN+rVV10": [-5.2, -2.2, -0.1], "optB88-vdW": [-3.9, -1.1, 0.9], "RPBE": [-3.8, -1.0, 0.9], "range": [2.1, 1.7, 1.5], "range_without_RPBE": [2.1, 1.7, 1.5]}}, "from_the_gas": {"about": "Of an ideal gas that is trapped at every collision, and then either leaves or takes this step, on 15 sites a nm².", "collisions_per_site_and_s_at_10_Pa": [20000.0, 18000.0, 16000.0], "log10_chance_per_collision": {"rev-vdW-DF2": [-0.1, -0.2, -0.5], "r²SCAN+rVV10": [0.0, 0.0, 0.0], "optB88-vdW": [-0.1, -0.4, -0.7], "RPBE": [-3.6, -3.5, -3.4], "range": [3.6, 3.5, 3.4], "range_without_RPBE": [0.1, 0.4, 0.7]}}}, "in_rev-vdW-DF2": {"apart": {"NH3*": "N to 1 Si", "H*": "H to 1 Si", "NH2*": "N to 1 Si"}, "along_the_path": {"before": {"eV_against_the_top_on_the_structures_mesh": -0.85, "parting_N1–H2_Å": 1.03, "bonded": "N to 1 Si"}, "top": {"eV_against_the_top_on_the_structures_mesh": 0.0, "parting_N1–H2_Å": 1.46, "bonded": "N to 1 Si; H to 1 Si"}, "after": {"eV_against_the_top_on_the_structures_mesh": -1.47, "parting_N1–H2_Å": 3.79, "bonded": "N to 1 Si; H to 1 Si"}}, "at_the_top": {"bonds_to_the_slab_Å": {"N1–Si(s)": [1.84], "H2–Si(s)": [1.81]}, "own_bonds_Å": {"N1–H3": 1.03, "N1–H4": 1.03}, "bader_charge_e": -0.44, "bader_charges_e": {"N1": -1.31, "H2": 0.1, "H3": 0.39, "H4": 0.39}, "work_function_eV": {"clean": 5.07, "with_it": 4.55}, "largest_move_of_a_slab_atom_Å": 0.16, "wavenumbers_cm-1": "1398i 127 284 423 522 790 810 1027 1201 1505 3339 3430", "structure_Å": "N1 0.00 0.00 1.61; H2 0.31 1.41 1.36; H3 0.83 -0.42 2.04; H4 -0.78 -0.05 2.27; Si(s) -0.37 -0.55 -0.11; Si(s) 0.75 2.59 0.07"}}, "notes": ["No barrier was sought between the gas and its adsorbed state."], "run_times": ["a search for a fragment's poses with the learned potential PET-MAD (100 atoms): 108 s on 16 vCPUs (AMD EPYC).", "a search for a step's saddles with the learned potential PET-MAD (100 atoms): 584 s on 16 vCPUs (Intel Xeon).", "rev-vdW-DF2 search for a saddle and its ends in our DFT code, with the learned potential PET-MAD choosing the steps (100 atoms): 1,749 s on 16 vCPUs (Intel Xeon).", "rev-vdW-DF2 relaxation of a slab in our DFT code (96 atoms): 43 s on 16 vCPUs (AMD EPYC).", "rev-vdW-DF2 single point on a slab in our DFT code, with a search for lower electronic states, 3 runs (96 to 100 atoms): 43 to 506 s each on 16 vCPUs (AMD EPYC, Intel Xeon).", "r²SCAN+rVV10 single point on a slab in our DFT code, with a search for lower electronic states, 2 runs (96 to 100 atoms): 171 to 204 s each on 16 vCPUs (AMD EPYC, Intel Xeon).", "optB88-vdW single point on a slab in our DFT code, with a search for lower electronic states, 2 runs (96 to 100 atoms): 54 to 144 s each on 16 vCPUs (AMD EPYC, Intel Xeon).", "RPBE single point on a slab in our DFT code, with a search for lower electronic states, 2 runs (96 to 100 atoms): 26 to 36 s each on 16 vCPUs (AMD EPYC).", "searches for saddles and their ends with a learned potential, and not DFT (100 atoms): 21 s on one shared H100.", "rev-vdW-DF2 force constants of an adsorbate by finite differences in our DFT code (100 atoms): 481 s on 16 vCPUs (AMD EPYC)."]}